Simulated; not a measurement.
{"formula": "CaAlSnH", "space_group": "P3m1", "property": "relaxed structure and formation energy", "method": {"name": "r²SCAN", "program": "dft", "known_error": "On compounds other than oxides and halides in our tests, it missed measured formation enthalpies by 0.06 eV per atom and volumes by 1.6% on average. Its competing phases and elements may have used any of our builds. Put on one zero, their energies agreed within 0.13 meV per atom in nine of ten, but about one magnetic run in fifty ended in another state."}, "notes": ["A learned potential took the relaxation's first steps, and DFT finished it. No distortion of lower symmetry was looked for, except any that an order of spins or orbitals brings, so the crystal may be unstable against one.", "The values with spin–orbit coupling rest on a further run, with no atom moved. All the others leave it out.", "The hull is built from a list of measured and predicted phases of these elements, in the same method. Most of those were relaxed by a learned potential and then loosely by DFT, which in a few left the potential's cell as it was.", "The formation energy leaves out zero-point energy, which matters with so much hydrogen.", "The formation energy is relative to fcc Ca, fcc Al, grey Sn and H₂ molecules.", "Our list of phases has no other structure of this formula, so none was compared.", "With spin–orbit coupling a gap in r²SCAN is usually too narrow, so it needn't be nearer the real one than the gap without."], "structure": {"cell": {"a": 4.409, "c": 4.91}, "sites": [["Ca", "1a", 0, 0, 0], ["Al", "1b", "1/3", "2/3", 0.4203], ["Sn", "1c", "2/3", "1/3", 0.5653], ["H", "1b", "1/3", "2/3", 0.072]], "relaxed_in": "r²SCAN", "before_relaxation": {"source": "a calculated one, made by putting other elements into a structure from the Materials Project or the Crystallography Open Database and relaxing it with the learned potential PET-OMat", "space_group": "P3m1", "cell": {"a": 4.455, "c": 4.838}, "sites": [["Ca", "1a", 0, 0, 0], ["Al", "1b", "1/3", "2/3", 0.4092], ["Sn", "1c", "2/3", "1/3", 0.5627], ["H", "1b", "1/3", "2/3", 0.0529]]}}, "values": {"formation_energy_eV_per_atom": -0.445, "energy_above_hull_meV_per_atom": 13, "cohesive_energy_eV_per_atom": 3.26, "band_gap_eV": 0.74, "gap_is_direct": false, "least_direct_gap_eV": 1.48, "density_g_per_cm3": 3.75, "volume_Å3_per_atom": 20.67, "magnetic_order": "none", "formation_energy_with_spin_orbit_eV_per_atom": -0.446, "band_gap_with_spin_orbit_eV": 0.59, "least_direct_gap_with_spin_orbit_eV": 1.34, "dimensions_of_bonding": 3, "is_polar": true, "nearest_neighbours_Å": {"Al–H": 1.71, "Ca–H": 2.57, "Al–Sn": 2.64}, "neighbours": {"Ca": "3 H at 2.57 Å, 3 Al at 3.28 Å and 3 Sn at 3.32 Å [3 more Sn at 3.77 Å]", "Al": "1 H at 1.71 Å and 3 Sn at 2.64 Å", "Sn": "3 Al at 2.64 Å and 3 Ca at 3.32 Å [3 more Ca at 3.77 Å]", "H": "1 Al at 1.71 Å and 3 Ca at 2.57 Å"}, "lowest_mixture_of_other_formulas": [{"formula": "CaH2", "space_group": "Pnma", "share_of_atoms": 0.375, "formation_energy_eV_per_atom": -0.673, "structure_is_from": "the Materials Project"}, {"formula": "CaSn2", "space_group": "R-3m", "share_of_atoms": 0.375, "formation_energy_eV_per_atom": -0.548, "structure_is_by_analogy": true}, {"formula": "Al", "share_of_atoms": 0.25}], "energy_above_that_mixture_meV_per_atom": 13}, "notes_on_the_results": {"notes": ["Through its 3 H, Ca shares corners with 6 Ca (Ca–H–Ca 118°). That count leaves out Al and Sn.", "No moments survive from a start with parallel spins.", "The band gap is indirect, from A to M. The least direct gap lies at M.", "At its size, the gap in r²SCAN is typically 20 to 40% too narrow, by our tests, and can be under half the real one."]}, "run_times": {"relaxation_and_ground_state": ["r²SCAN single point, 3 runs (4 atoms): from 5 s (144 k-points) to 7 s (486 k-points) on 4 vCPUs (Intel Xeon), summing to 19 s.", "r²SCAN relaxation (4 atoms, 288 k-points, 6 steps): 10 s on 4 vCPUs (Intel Xeon).", "r²SCAN single point with band energies, 2 runs (4 atoms, 336 k-points): 9 s (bands at 40 k-points) and 15 s (bands at 190 k-points) on 4 vCPUs (Intel Xeon).", "r²SCAN+SOC single point with band energies (4 atoms, 144 k-points, bands at 9 k-points): 5 s on 4 vCPUs (Intel Xeon).", "r²SCAN+SOC single point with band energies (4 atoms, 144 k-points, with a search for the band edges over many further k-points): 6 s on 16 vCPUs (Intel Xeon).", "Together these used 5.5 vCPU-minutes."]}}